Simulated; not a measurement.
{"formula": "SrFeAl9", "space_group": "P6_3/mmc", "property": "relaxed structure and formation energy", "method": {"name": "r²SCAN", "program": "dft", "known_error": "On alloys and other crystals with few anions or none in our tests, it missed measured formation enthalpies by 0.05 eV per atom and volumes by 1.5% on average. Its competing phases and elements may have used any of our builds. Put on one zero, their energies agreed within 0.13 meV per atom in nine of ten, but about one magnetic run in fifty ended in another state."}, "notes": ["A learned potential took the relaxation's first steps, and DFT finished it. No distortion of lower symmetry was looked for, except any that an order of spins or orbitals brings, so the crystal may be unstable against one.", "The hull is built from a list of measured and predicted phases of these elements, in the same method. Most of those were relaxed by a learned potential and then loosely by DFT, which in a few left the potential's cell as it was.", "In our tests the cohesive energies of 22 transition metals missed by 0.4 eV per atom on average, and a compound carries its elements' errors in proportion.", "The states at the Fermi level are averaged over about 0.1 eV.", "A label such as Al1 counts that element's sites, in the structure's order.", "Our list of phases has no other structure of this formula, so none was compared.", "r²SCAN puts the magnetic metals Cr, Fe and Co too low in energy beside many of their compounds, so one that has been made can seem unstable, most of all where that element is among its competing phases. In our tests, the formation energies of CoSb, Co₂P, Zr₂Co, HfCo₂, FeGe, FeSi and Cr₃Si lay about 0.1 to 0.2 eV per atom above measured ones, but those of Pt's alloys with Cr or Fe (CrPt₃, FePt, FePt₃ and Fe₃Pt) lay about as far below."], "structure": {"cell": {"a": 7.471, "c": 8.149}, "sites": [["Sr", "2b", 0, 0, 0.25], ["Fe", "2c", "1/3", "2/3", 0.25], ["Al", "6h", 0.5213, 0.0426, 0.25], ["Al", "12k", 0.2112, 0.4224, 0.02]], "relaxed_in": "r²SCAN", "before_relaxation": {"source": "a guess, made by putting other elements into another crystal's structure, and relaxing or resizing it with learned potentials", "space_group": "P6_3/mmc", "cell": {"a": 7.407, "c": 8.218}, "sites": [["Sr", "2b", 0, 0, 0.25], ["Fe", "2c", "1/3", "2/3", 0.25], ["Al", "6h", 0.5238, 0.0476, 0.25], ["Al", "12k", 0.2113, 0.4226, 0.0215]]}}, "values": {"formation_energy_eV_per_atom": -0.194, "energy_above_hull_meV_per_atom": 10, "cohesive_energy_eV_per_atom": 3.72, "band_gap_eV": 0.0, "states_at_fermi_level_per_eV_per_atom": 0.27, "unenhanced_sommerfeld_coefficient_mJ_per_K2_per_mol_of_atoms": 0.65, "density_g_per_cm3": 3.26, "volume_Å3_per_atom": 17.91, "magnetic_order": "none", "dimensions_of_bonding": 3, "is_polar": false, "nearest_neighbours_Å": {"Fe–Al": 2.43, "Sr–Al": 3.31}, "neighbours": {"Sr": "18 Al (6 at 3.31, 6 at 3.51 and 6 at 3.75 Å)", "Fe": "9 Al (3 at 2.43 and 6 at 2.45 Å) [tricapped trigonal prism]", "Al1": "1 Fe at 2.43 Å, 8 Al (4 at 2.81 and 4 at 2.84 Å) and 2 Sr at 3.75 Å [2 more Al at 3.26 Å]", "Al2": "1 Fe at 2.45 Å, 8 Al at 2.74 to 2.84 Å and 2 Sr at 3.31 and 3.51 Å"}, "lowest_mixture_of_other_formulas": [{"formula": "SrAl4", "space_group": "I4/mmm", "share_of_atoms": 0.455, "formation_energy_eV_per_atom": -0.26, "structure_is_from": "the Materials Project"}, {"formula": "Fe4Al13", "space_group": "C2/m", "share_of_atoms": 0.386, "formation_energy_eV_per_atom": -0.221, "structure_is_from": "the Materials Project"}, {"formula": "Al", "share_of_atoms": 0.159}], "energy_above_that_mixture_meV_per_atom": 10}, "notes_on_the_results": {"notes": ["The formation energy is relative to fcc Sr (ferromagnetic in r²SCAN, unlike the real metal; the moments lower that metal by about 8 meV per Sr atom), ferromagnetic bcc Fe and fcc Al.", "The relaxed crystal is itself among the listed phases, one built by analogy with a form of CaNiAl₉.", "No lower state came from starting with parallel or opposed spins."]}, "run_times": {"relaxation_and_ground_state": ["The learned potential PET-OMat, first guess at the structure, which DFT may not use (22 atoms): 10 s on 4 vCPUs (AMD EPYC).", "r²SCAN single point, 4 runs (22 atoms): from 11 s (135 k-points, light settings) to 14 s (162 k-points, light settings) on 4 vCPUs (AMD EPYC), summing to 53 s.", "r²SCAN single point, 11 runs: from 7 s (22 atoms, 135 k-points, spin-polarised, light settings) to 48 s (44 atoms, 90 k-points, spin-polarised, light settings) on 16 vCPUs (AMD EPYC), summing to 3.0 min.", "r²SCAN relaxation, 3 runs (22 atoms, 5×5×5 k-mesh): from 12 s (6 steps) to 36 s (spin-polarised, 8 steps) on 16 vCPUs (AMD EPYC), summing to 78 s.", "r²SCAN single point with band energies (22 atoms, 135 k-points, bands at 72 k-points): 11 s on 16 vCPUs (AMD EPYC).", "Together these used 75 vCPU-minutes."]}}